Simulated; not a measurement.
{"formula": "MnCo2Ga3", "space_group": "P4/mmm", "property": "relaxed structure and formation energy", "method": {"name": "r²SCAN", "program": "dft", "known_error": "On magnetic metals in our tests, it missed measured formation enthalpies by 0.08 eV per atom and volumes by 2% on average. Its competing phases and elements may have used one too. Put on one zero, their energies agreed within 0.13 meV per atom in nine of ten, but about one magnetic run in fifty ended in another state."}, "notes": ["A learned potential took the relaxation's first steps, and DFT finished it. No distortion of lower symmetry was looked for, except any that an order of spins or orbitals brings, so the crystal may be unstable against one.", "The hull is built from a list of measured and predicted phases of these elements, in the same method. Most of those were relaxed by a learned potential and then loosely by DFT, which in a few left the potential's cell as it was.", "In our tests the cohesive energies of 22 transition metals missed by 0.4 eV per atom on average, and a compound carries its elements' errors in proportion.", "The states at the Fermi level are averaged over about 0.1 eV.", "A label such as Ga1 counts that element's sites, in the structure's order.", "The formation energy is relative to antiferromagnetic δ-Mn (lower in r²SCAN than its usual form), ferromagnetic fcc Co (lower in r²SCAN than its usual form) and α-Ga.", "Our list of phases has no other structure of this formula, so none was compared.", "r²SCAN puts the magnetic metals Cr, Fe and Co too low in energy beside many of their compounds, so one that has been made can seem unstable, most of all where that element is among its competing phases. In our tests, the formation energies of CoSb, Co₂P, Zr₂Co, HfCo₂, FeGe, FeSi and Cr₃Si lay about 0.1 to 0.2 eV per atom above measured ones, but those of Pt's alloys with Cr or Fe (CrPt₃, FePt, FePt₃ and Fe₃Pt) lay about as far below.", "r²SCAN can give a metal moments that are too large, or that the real one lacks, and can choose the wrong order."], "structure": {"cell": {"a": 2.803, "c": 9.469}, "sites": [["Mn", "1a", 0, 0, 0], ["Co", "2g", 0, 0, 0.346], ["Ga", "1d", 0.5, 0.5, 0.5], ["Ga", "2h", 0.5, 0.5, 0.1894]], "relaxed_in": "r²SCAN", "before_relaxation": {"source": "a calculated one from the Alexandria database", "space_group": "P4/mmm", "cell": {"a": 2.816, "c": 9.404}, "sites": [["Mn", "1a", 0, 0, 0], ["Co", "2g", 0, 0, 0.3415], ["Ga", "1d", 0.5, 0.5, 0.5], ["Ga", "2h", 0.5, 0.5, 0.1808]]}}, "values": {"formation_energy_eV_per_atom": -0.175, "energy_above_hull_meV_per_atom": 51, "cohesive_energy_eV_per_atom": 3.71, "band_gap_eV": 0.0, "states_at_fermi_level_per_eV_per_atom": 0.44, "unenhanced_sommerfeld_coefficient_mJ_per_K2_per_mol_of_atoms": 1.05, "density_g_per_cm3": 8.52, "volume_Å3_per_atom": 12.4, "magnetic_order": "antiferromagnetic", "kind_of_order_is_decided_in_this_method": true, "net_moment_μB_per_formula_unit": 0.0, "dimensions_of_bonding": 3, "is_polar": false, "nearest_neighbours_Å": {"Co–Ga": 2.46, "Mn–Ga": 2.67}, "neighbours": {"Mn": "8 Ga at 2.67 Å and 4 Mn at 2.80 Å [cuboctahedron]", "Co": "8 Ga (4 at 2.46 and 4 at 2.48 Å) and 4 Co at 2.80 Å", "Ga1": "8 Co at 2.46 Å and 4 Ga at 2.80 Å", "Ga2": "4 Co at 2.48 Å, 4 Mn at 2.67 Å and 4 Ga at 2.80 Å"}, "shortest_distances_of_other_pairs_Å": {"Mn–Co": 3.28}, "lowest_mixture_of_other_formulas": [{"formula": "CoGa2", "space_group": "P4/mmm", "share_of_atoms": 0.571, "formation_energy_eV_per_atom": -0.204, "structure_is_by_analogy": true}, {"formula": "Mn2CoGa", "space_group": "Cmcm", "share_of_atoms": 0.286, "formation_energy_eV_per_atom": -0.277, "structure_is_from": "our own calculations"}, {"formula": "MnCo3Ga2", "space_group": "P-3m1", "share_of_atoms": 0.143, "formation_energy_eV_per_atom": -0.219, "structure_is_by_analogy": true}], "energy_above_that_mixture_meV_per_atom": 51}, "notes_on_the_results": {"notes": ["The relaxed crystal is itself among the listed phases, one from Alexandria."]}, "run_times": {"relaxation_and_ground_state": ["The learned potential PET-OMat, first guess at the structure, which DFT may not use (6 atoms): 11 s on 4 vCPUs (AMD EPYC).", "r²SCAN single point, 15 runs (spin-polarised): from 6 s (6 atoms, 128 k-points) to 26 s (12 atoms, 256 k-points, light settings) on 4 vCPUs (AMD EPYC), summing to 4.0 min.", "r²SCAN single point, 2 runs (12 atoms, spin-polarised): 12 s (648 k-points) and 12 s (576 k-points) on 16 vCPUs (AMD EPYC).", "r²SCAN relaxation (6 atoms, 484 k-points, spin-polarised, 6 steps): 20 s on 4 vCPUs (AMD EPYC).", "r²SCAN relaxation, 3 runs (12 atoms, spin-polarised): from 19 s (270 k-points, 7 steps) to 27 s (264 k-points, 9 steps) on 16 vCPUs (AMD EPYC), summing to 68 s.", "r²SCAN single point, 2 runs (12 atoms, spin-polarised, light settings): 44 s (243 k-points) and 2.9 min (242 k-points) on 4 vCPUs (AMD EPYC).", "r²SCAN single point (12 atoms, 256 k-points, spin-polarised, light settings): 78 s on 16 vCPUs (AMD EPYC).", "r²SCAN single point, with its SCF unconverged (12 atoms, 256 k-points, spin-polarised, light settings): 2.9 min on 4 vCPUs (AMD EPYC).", "r²SCAN single point with band energies (12 atoms, 648 k-points, bands at 177 k-points, spin-polarised): 21 s on 16 vCPUs (AMD EPYC).", "Together these used 95 vCPU-minutes."]}}